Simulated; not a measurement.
{"formula": "Cs3Pb2Br3Cl4", "space_group": "Immm", "property": "refractive index and optical absorption", "method": {"name": "r²SCAN+rVV10 by independent particles, moved to HSE06's gap, without excitons, local fields, phonons or spin–orbit coupling", "program": "dft", "known_error": "In our tests on 54 crystals with direct gaps over 1.2 eV, it missed the refractive index measured below the gap by 3% on average, while Abbe numbers were about a quarter too high, and absorption near the edge was often only half the measured."}, "notes": ["If p, d or f levels of Pb form a band edge, spin–orbit coupling mixes them, which can shrink the spread between polarisations.", "The onsets share the error of HSE06's gap. In our tests on ten halides of Tl or Pb, HSE06 without spin–orbit coupling missed the measured gap by 0.3 eV on average, either way.", "If this is a halide perovskite, its gap with the coupling is far too narrow: in our tests by 0.5 eV with germanium, and in static cubic cells by 1.1 to 2.1 with tin and 1.5 with lead.", "Coordinates of k are in the reciprocal axes of the conventional cell.", "The remaining notes are on the crystal's structure and ground state.", "Without spin–orbit coupling, the gap in r²SCAN+rVV10 of a halide of Tl or Pb is typically about 10% too narrow.", "With spin–orbit coupling a gap in r²SCAN+rVV10 is usually too narrow, so it needn't be nearer the real one than the gap without."], "caution": "Some of these results are doubtful; see the notes after them.", "structure": {"cell": {"a": 5.622, "b": 5.856, "c": 28.817}, "sites": [["Cs", "2a", 0, 0, 0], ["Cs", "4i", 0, 0, 0.1819], ["Pb", "4i", 0, 0, 0.3952], ["Br", "2c", 0.5, 0.5, 0], ["Br", "4j", 0.5, 0, 0.0958], ["Cl", "4i", 0, 0, 0.2985], ["Cl", "4j", 0.5, 0, 0.3968]], "relaxed_in": "r²SCAN+rVV10", "starting_structure": "a calculated one from the Alexandria database"}, "values": {"refractive_index_at_long_wavelengths": 1.9, "electronic_permittivity": 3.59, "refractive_index_at_589_nm": 2.0, "refractive_index_at_589_nm_by_polarisation": {"along a": 1.95, "along b": 2.1, "along c": 1.94}, "birefringence_at_long_wavelengths": 0.094, "birefringence_at_589_nm": 0.159, "abbe_number": 9.0, "onset_of_direct_absorption_at_1_per_μm_eV": 2.76, "onset_above_band_gap_eV": 0.0, "onset_of_direct_absorption_at_10_per_μm_eV": 3.52, "direct_absorption_at_589_nm_per_μm": 0, "efficiency_of_an_ideal_solar_cell_0.5_μm_thick_by_direct_absorption_percent": 7.5}, "ground_state": {"method": "r²SCAN+rVV10", "program": "dft", "energy_above_hull_meV_per_atom": 38, "magnetic_order": "none"}, "notes_on_the_results": {"notes": ["Every transition is moved up by 0.32 eV, which makes the least direct gap 2.76 eV, as in HSE06. That is also its band gap.", "The transition across r²SCAN+rVV10's least direct gap, at the zone-boundary point k = (0.5, 0.5, 0), is allowed: its Kane energy 2|p|²/m is 4.03 eV, as a mean over polarisations (0.09 along a, 12 along b and 0.00 along c).", "Some polarisation reaches 1 per μm at 2.76 eV, and at 3.49 eV all of them do, a spread of 0.73 eV. By axis, it is first reached at 2.95 eV along a, 2.76 eV along b and 3.49 eV along c.", "Up to 10 eV, the mean ε₂, smoothed by 0.1 eV, has peaks of 3.3 at 5.3 eV, 3.1 at 5.8 eV and 2.8 at 8.8 eV.", "Sunlight (AM1.5G) offers 3.4 mA/cm² above the band gap of 2.76 eV, of which a film 500 nm thick on a mirror, with no reflection at its front, absorbs 3.3. With only the radiative loss of a perfect absorber with that gap, a film's efficiency would be 7.5%.", "Spin–orbit coupling, which is left out, narrows the least direct gap by 0.93 eV, and may move the onsets by as much. The absorption at 589 nm could then be much stronger. The Abbe number would be lower, with the edge so near to blue light. A solar cell's efficiency could be far from this one."]}, "run_times": {"this_property": ["HSE06 single point with band energies (12 atoms, 25 k-points, bands at 2 k-points): 16 s on 16 vCPUs (Intel Xeon).", "r²SCAN+rVV10 single point with independent-particle optics (12 atoms, 35 k-points, 132 bands, k·p interpolation between the k-points): 44 s on 4 vCPUs (Intel Xeon).", "r²SCAN+rVV10 single point with independent-particle optics (12 atoms, 35 k-points, 1 k-point for the optics, 27 empty bands): 34 s on 4 vCPUs (Intel Xeon).", "Together these used 9.5 vCPU-minutes."]}}